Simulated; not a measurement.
{"formula": "Ag3ThI2Cl6", "space_group": "C2/m", "property": "relaxed structure and formation energy", "method": {"name": "r²SCAN+rVV10", "program": "our DFT code", "known_error": "On compounds with a large volume per atom in our tests, it missed measured formation enthalpies by 0.06 eV per atom and volumes by 1.7% on average. Its competing phases and elements may have used any of our builds. Put on one zero, their energies agreed within 0.13 meV per atom in nine of ten, but about one magnetic run in fifty ended in another state."}, "notes": ["A learned potential took the relaxation's first steps, and DFT finished it. No distortion of lower symmetry was looked for, except any that an order of spins or orbitals brings, so the crystal may be unstable against one.", "The values with spin–orbit coupling rest on a further run, with no atom moved and the spins started along c. All the others leave it out. In our tests on ThN and ThTe, the coupling raised the formation energy by 0.01 eV per atom in our DFT code, but by 0.06 and 0.03 in VASP.", "The hull is built from a list of measured and predicted phases of these elements, in the same method. Most of those were relaxed by a learned potential and then loosely by DFT, which in a few left the potential's cell as it was.", "In our tests the cohesive energies of 22 transition metals missed by 0.4 eV per atom on average, and a compound carries its elements' errors in proportion.", "In our tests the cohesive energies of Th to Cm missed by up to 1 eV per atom.", "The states at the Fermi level are averaged over about 0.1 eV.", "A label such as Ag1 counts that element's sites, in the structure's order.", "The formation energy is relative to fcc Ag, fcc Th, solid I₂ and Cl₂ molecules.", "Our list of phases has no other structure of this formula, so none was compared.", "Thorium has no stable isotope, so this crystal is radioactive.", "Without a U, r²SCAN+rVV10 can turn an insulating oxide or halide with moments into a metal.", "r²SCAN+rVV10 can give a metal moments that are too large, or that the real one lacks, and can choose the wrong order."], "caution": "Some of these results are doubtful; see the notes after them.", "structure": {"cell": {"a": 13.965, "b": 7.871, "c": 6.223, "beta": 91.52}, "sites": [["Ag", "2a", 0, 0, 0], ["Ag", "4f", 0.25, 0.25, 0.5], ["Th", "2d", 0, 0.5, 0.5], ["I", "4i", 0.1763, 0, 0.2267], ["Cl", "4i", 0.3449, 0, 0.7482], ["Cl", "8j", 0.0806, 0.2531, 0.7466]], "relaxed_in": "r²SCAN+rVV10", "before_relaxation": {"source": "a calculated one from the Alexandria database", "space_group": "C2/m", "cell": {"a": 14.372, "b": 8.037, "c": 6.443, "beta": 94.58}, "sites": [["Ag", "2a", 0, 0, 0], ["Ag", "4f", 0.25, 0.25, 0.5], ["Th", "2d", 0, 0.5, 0.5], ["I", "4i", 0.1759, 0, 0.2304], ["Cl", "4i", 0.3464, 0, 0.7249], ["Cl", "8j", 0.0781, 0.2584, 0.7458]]}}, "values": {"formation_energy_eV_per_atom": -1.27, "energy_above_hull_meV_per_atom": 78, "cohesive_energy_eV_per_atom": 3.49, "band_gap_eV": 0.0, "states_at_fermi_level_per_eV_per_atom": 0.57, "unenhanced_sommerfeld_coefficient_mJ_per_K2_per_mol_of_atoms": 1.34, "density_g_per_cm3": 4.97, "volume_Å3_per_atom": 28.49, "magnetic_order": "ferromagnetic", "kind_of_order_is_decided_in_this_method": false, "net_moment_μB_per_formula_unit": 0.49, "formation_energy_with_spin_orbit_eV_per_atom": -1.268, "band_gap_with_spin_orbit_eV": 0.0, "dimensions_of_bonding": 3, "is_polar": false, "nearest_neighbours_Å": {"Th–Cl": 2.69, "Ag–I": 2.78, "Ag–Cl": 2.8}, "neighbours": {"Ag1": "4 Cl at 2.80 Å and 2 I at 2.81 Å [AgCl₄I₂ octahedron, angles 86 to 94°]", "Ag2": "2 I at 2.78 Å and 4 Cl (2 at 2.81 and 2 at 2.85 Å) [AgI₂Cl₄ octahedron, angles 84 to 96°]", "Th": "6 Cl (2 at 2.69 and 4 at 2.70 Å) [ThCl₆ octahedron]", "I": "3 Ag (2 at 2.78 and 1 at 2.81 Å)", "Cl1": "1 Th at 2.69 Å and 2 Ag at 2.81 Å", "Cl2": "1 Th at 2.70 Å and 2 Ag at 2.80 and 2.85 Å"}, "shortest_distances_of_other_pairs_Å": {"Ag–Ag": 3.94}, "lowest_mixture_of_other_formulas": [{"formula": "ThCl4", "space_group": "I4_1/a", "share_of_atoms": 0.417, "formation_energy_eV_per_atom": -2.589, "structure_is_from": "the Materials Project"}, {"formula": "AgCl", "space_group": "Fm-3m", "share_of_atoms": 0.333, "formation_energy_eV_per_atom": -0.673, "structure_is_from": "the Materials Project"}, {"formula": "AgI", "space_group": "P6_3mc", "share_of_atoms": 0.167, "formation_energy_eV_per_atom": -0.269, "structure_is_from": "the Materials Project"}, {"formula": "I2", "share_of_atoms": 0.083}], "energy_above_that_mixture_meV_per_atom": 78}, "notes_on_the_results": {"notes": ["Its moments are too faint for the states to be ranked, so the kind of order isn't decided.", "Through its 2 I and 4 Cl, Ag1 shares corners with 8 Ag (Ag–I/Cl–Ag 128 to 130°) and 4 Th. Through its 2 I and 4 Cl, Ag2 shares edges with 2 Ag and 2 Th, and corners with 4 Ag (Ag–I/Cl–Ag 128 to 130°). Through its 6 Cl, Th shares edges with 4 Ag, and corners with 4 Ag.", "Its Fermi level lies about 0.3 eV below a gap of about 2.9 eV, with 1 hole between them for every 12 atoms.", "Its states at the Fermi level have no value with spin–orbit coupling, since the ground state and the further runs with it and without it don't all have the same net moment, which may or may not be the coupling's doing.", "The moments vanish in a run with spin–orbit coupling, so the magnetic order that is given may exist only without it."]}, "run_times": {"relaxation_and_ground_state": ["The learned potential PET-MAD, first guess at the structure, which DFT may not use (12 atoms): 15 s on 4 vCPUs (AMD EPYC).", "Our DFT code, r²SCAN+rVV10 single point, 2 runs (12 atoms): 14 s (50 k-points, light settings) and 36 s (30 k-points, spin-polarised) on 4 vCPUs (Intel Xeon).", "Our DFT code, r²SCAN+rVV10 single point, 8 runs (spin-polarised): from 9 s (12 atoms, 50 k-points, light settings) to 1.9 min (24 atoms, 30 k-points, light settings) on 16 vCPUs (Intel Xeon), summing to 3.7 min.", "Our DFT code, r²SCAN+rVV10 relaxation (12 atoms, 120 k-points, spin-polarised, 6 steps): 43 s on 16 vCPUs (Intel Xeon).", "Our DFT code, r²SCAN+rVV10 single point with band energies, 2 runs (12 atoms, 256 k-points, spin-polarised): 27 s (bands at 5 k-points) and 55 s (bands at 206 k-points) on 16 vCPUs (Intel Xeon).", "Our DFT code, r²SCAN+rVV10 single point with density of states (12 atoms, 50 k-points, 400-point k-mesh for the density of states, spin-polarised): 26 s on 16 vCPUs (Intel Xeon).", "Our DFT code, r²SCAN+rVV10+SOC single point with density of states (12 atoms, 50 k-points, 400-point k-mesh for the density of states): 99 s on 16 vCPUs (Intel Xeon).", "Together these used 2.2 vCPU-hours."]}}